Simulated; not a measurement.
{"series": "Zn through sheets with O in place of one chalcogen of the upper face", "what_changes": "the sheet", "about": "These values are gathered from the members' own records, and the series may have further members that aren't given here. A pair of members is compared in the methods that have both. The methods disagree on it if two put it in opposite orders, each by more than any stated margin, and it's otherwise too close to tell if one is within that margin. Signs are counted likewise. A percentage is null where the mean size is within the margin. Agreement between methods doesn't show that they're right.", "quantities": [{"quantity": "the barrier for one neutral atom to pass through, from where it lands on the upper face (0 where it falls into the opening; a low one can hide a deep trap, as it leaves out the energy to get away), in eV", "methods_and_checks": ["Plane-wave PAW DFT in our DFT code, on a neutral, free-standing sheet. r²SCAN+rVV10 (in TaS₂ and NbS₂, rev-vdW-DF2) relaxed the minima and paths, which the learned potential PET-MAD-S 1.6 proposed, and the other functionals are single points at its structures. The barriers are unchecked, as we found no measured one for a metal's passage through a known opening. Against related measurements, mostly on supported sheets or bulk crystals, r²SCAN+rVV10 missed two of our marks. Taking a top under the free atom's energy plus 0.3 eV as passable, it gave 4 of 5 reported outcomes (3 of them inferred with DFT's help), but not the only one that was blocked, Au at bilayer silica. For K on graphene it gave a binding 46% (0.46 eV) stronger, and a height just over 7% lower, than those on graphite, against marks of 25% and 7%. It met our marks on 6 bond lengths in graphene's holes (1.2% off on average; 4 are EXAFS fits of N-doped carbon powders) and on adatoms' sites and magnetism (5 of 6 right, but not Co's site). The search can miss a lower path or minimum. A second one, with other random starts and twice the effort, moved 5 of 58 random cases' barriers by over 0.1 eV: one down by 0.4 eV (53%), and four up by 8 to 14%. Another learned potential led DFT to a barrier over 0.1 eV lower in 2 of 27 (by 4 to 5%), and to such a deeper minimum in 1 of 28 (by 7% of its binding). Cells about twice as large moved 10 barriers by 0.05 eV on average (1.5% of their mean, but 45% of the smallest), and their binding energies by up to 7%, though the cases that depend most on the k-mesh weren't among them. In 4 cases VASP, on the same structures, differed by up to 0.02 eV in the barrier (at most 8%) and up to 0.13 eV in the binding energy (29% of that one)."], "members": [{"member": "monolayer 1H-MoSe₂", "r²SCAN+rVV10": 3.52, "HSE06+rVV10": 3.27, "rev-vdW-DF2": 3.92, "RPBE": 4.07}, {"member": "monolayer 1H-MoS₂", "r²SCAN+rVV10": 5.2, "HSE06+rVV10": 4.89, "rev-vdW-DF2": 5.61, "RPBE": 5.83}, {"member": "monolayer 1H-MoTe₂", "note": "In r²SCAN+rVV10 the cell's moment is 0 μB at the upper landing and 2 at the top, so the barrier assumes that the spin changes freely on the way.", "r²SCAN+rVV10": 2.26, "HSE06+rVV10": 2.13, "rev-vdW-DF2": 2.74, "RPBE": 2.64}, {"member": "monolayer 1H-TaS₂", "rev-vdW-DF2": 2.98, "r²SCAN+rVV10": 2.93, "RPBE": 3.02}, {"member": "monolayer 1H-WSe₂", "r²SCAN+rVV10": 4.09, "HSE06+rVV10": 4.12, "rev-vdW-DF2": 4.56, "RPBE": 4.79}, {"member": "monolayer 1H-WS₂", "r²SCAN+rVV10": 6.18, "HSE06+rVV10": 6.17, "rev-vdW-DF2": 6.66, "RPBE": 6.98}], "agreement": {"margin": 0.1, "all methods": {"on_each_member's_sign": {"agree": 6, "disagree": 0}, "on_each_pair's_order": {"agree": 15, "disagree": 0}}, "rev-vdW-DF2 against r²SCAN+rVV10": {"on_each_member's_sign": {"agree": 6, "disagree": 0}, "on_each_pair's_order": {"agree": 15, "disagree": 0}, "mean_difference": 0.382, "mean_absolute_difference_as_percent_of_the_mean_size": 9.5, "mean_absolute_difference_in_changes_between_members_as_percent_of_their_mean_size": 9.1}, "RPBE against r²SCAN+rVV10": {"on_each_member's_sign": {"agree": 6, "disagree": 0}, "on_each_pair's_order": {"agree": 15, "disagree": 0}, "mean_difference": 0.525, "mean_absolute_difference_as_percent_of_the_mean_size": 13.0, "mean_absolute_difference_in_changes_between_members_as_percent_of_their_mean_size": 17.0}, "HSE06+rVV10 against r²SCAN+rVV10": {"on_each_member's_sign": {"agree": 5, "disagree": 0}, "on_each_pair's_order": {"agree": 10, "disagree": 0}, "mean_difference": -0.134, "mean_absolute_difference_as_percent_of_the_mean_size": 3.4, "mean_absolute_difference_in_changes_between_members_as_percent_of_their_mean_size": 9.7}}}, {"quantity": "the atom's binding energy in the deepest minimum that was found at the opening with the sheet's atoms in their places, from the free atom (positive where it binds), in eV", "methods_and_checks": ["Plane-wave PAW DFT in our DFT code, on a neutral, free-standing sheet. r²SCAN+rVV10 (in TaS₂ and NbS₂, rev-vdW-DF2) relaxed the minima and paths, which the learned potential PET-MAD-S 1.6 proposed, and the other functionals are single points at its structures. The barriers are unchecked, as we found no measured one for a metal's passage through a known opening. Against related measurements, mostly on supported sheets or bulk crystals, r²SCAN+rVV10 missed two of our marks. Taking a top under the free atom's energy plus 0.3 eV as passable, it gave 4 of 5 reported outcomes (3 of them inferred with DFT's help), but not the only one that was blocked, Au at bilayer silica. For K on graphene it gave a binding 46% (0.46 eV) stronger, and a height just over 7% lower, than those on graphite, against marks of 25% and 7%. It met our marks on 6 bond lengths in graphene's holes (1.2% off on average; 4 are EXAFS fits of N-doped carbon powders) and on adatoms' sites and magnetism (5 of 6 right, but not Co's site). The search can miss a lower path or minimum. A second one, with other random starts and twice the effort, moved 5 of 58 random cases' barriers by over 0.1 eV: one down by 0.4 eV (53%), and four up by 8 to 14%. Another learned potential led DFT to a barrier over 0.1 eV lower in 2 of 27 (by 4 to 5%), and to such a deeper minimum in 1 of 28 (by 7% of its binding). Cells about twice as large moved 10 barriers by 0.05 eV on average (1.5% of their mean, but 45% of the smallest), and their binding energies by up to 7%, though the cases that depend most on the k-mesh weren't among them. In 4 cases VASP, on the same structures, differed by up to 0.02 eV in the barrier (at most 8%) and up to 0.13 eV in the binding energy (29% of that one)."], "members": [{"member": "monolayer 1H-MoSe₂", "r²SCAN+rVV10": 0.47, "HSE06+rVV10": 0.44, "rev-vdW-DF2": 0.31, "RPBE": -0.21}, {"member": "monolayer 1H-MoS₂", "r²SCAN+rVV10": 0.4, "HSE06+rVV10": 0.35, "rev-vdW-DF2": 0.27, "RPBE": -0.23}, {"member": "monolayer 1H-MoTe₂", "r²SCAN+rVV10": 0.59, "HSE06+rVV10": 0.58, "rev-vdW-DF2": 0.38, "RPBE": -0.14}, {"member": "monolayer 1H-TaS₂", "rev-vdW-DF2": 0.83, "RPBE": 0.35}, {"member": "monolayer 1H-WSe₂", "r²SCAN+rVV10": 0.39, "HSE06+rVV10": 0.38, "rev-vdW-DF2": 0.27, "RPBE": -0.22}, {"member": "monolayer 1H-WS₂", "r²SCAN+rVV10": 0.31, "HSE06+rVV10": 0.3, "rev-vdW-DF2": 0.23, "RPBE": -0.23}]}]}